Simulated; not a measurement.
{"step": "Ru(PF3)2* → Ru(PF3)* + PF3*", "face": "CsCl-type RuSi(110)", "about": "Part of a network of reactions for the thermal atomic layer deposition of RuSi on itself. The slab was cut from the crystal at rev-vdW-DF2's lattice (a = 2.931 Å), and is 6.3 Å thick, with its lowest 50% of atoms held and Ru and Si outermost. In rev-vdW-DF2 it had the lowest surface energy of 8 endings of 5 low-index faces that aren't polar, each in its smallest cell, at chemical potentials midway between those of the film's equilibria with its two neighbouring solids. In rev-vdW-DF2's tests of this slab with Cl, CO and an adatom, a finer k-mesh than the energies' moved an energy of adsorption by up to 0.03 eV (1.5%), a wider cell (where the site was the same) by 0.02 eV (1.1%), and more held layers by 0.04 eV (2.2%), where the percentages are of those energies' mean size. The film is taken to be this form of the crystal, though it may grow in another, or be amorphous.", "method": "Plane-wave PAW DFT in our DFT code. rev-vdW-DF2 made the structures and vibrations, from starts that learned potentials proposed, and r²SCAN+rVV10, optB88-vdW and RPBE are single points on those structures. optB88-vdW is close kin to rev-vdW-DF2, so their agreement shows little, and RPBE has no dispersion, so it binds large fragments too weakly. A star marks what is adsorbed. Each fragment is alone in its cell on a clean face, where a film that grows is crowded and rough. Energies are electronic, with no zero-point energy unless they say so. The slab is Ru32Si32, with its lowest 32 atoms held, in a cell of 0.97 nm² by 25 Å, with a dipole correction. Its k-mesh is 2×2 shifted for structures and 3×3 for energies, which are extrapolated from a Gaussian smearing of 0.2 eV. Each energy had a search for lower electronic states. rev-vdW-DF2's also tested for a magnet, and the other methods have spin only where it found one. Wavenumbers are with the slab held still, so by the reduced mass the stretch of a bond to one of its atoms is too low, by up to about half where that atom is much the lighter. Reactants and products are each at their lowest found, and apart, from runs that aren't among those timed here. Atoms count as bonded within 1.22 times the sum of their covalent radii plus 0.1 Å, and hollows of different stacking aren't told apart.", "search": "The learned potential PET-MAD began 36 scans and 80 guesses with the bonds half made, and refined the lowest. Another learned potential climbed from 32 copies of the lowest tops. DFT tried 4 of the lowest paths, and a lower one may exist. Moves between sites and conformers are taken to be faster than the step. One calculator jumped between all these structures, which is the likely cause of any warning on its trajectory's energy.", "known_errors": ["Against 15 barriers of small molecules on Ru, Rh, Ir and NiAl, derived from measurements (three are those of functionals that match molecular beams, one of them RPBE), the mean absolute error was 0.41 eV (46% of the mean size) in rev-vdW-DF2, 0.50 (55%) in r²SCAN+rVV10, 0.35 (39%) in optB88-vdW and 0.16 (18%) in RPBE. On average rev-vdW-DF2 put the 7 from the gas 0.56 eV (77%) too low, the 5 splittings on the surface 0.29 eV (31%) too low and the 3 recombinations 0.28 eV (22%) too high. In rev-vdW-DF2, 29 differences between them of over 0.2 eV (0.87 on average) were 58% off, and 86% had the right sign. So rev-vdW-DF2 missed our pass mark (0.2 eV and 25%, with differences under 50% off and 85% right in sign). RPBE met it. Trends between faces are barely tested. No measured case had a halogen, a precursor or a large ligand, or was on Mo or a silicide.", "In all 26 whole reactions that were checked against tabulated enthalpies (of metal halides, carbonyls and RuO₄), all four methods put the way from the gaseous precursor to the film too far uphill, by a mean 1.6 to 1.9 eV a molecule (47% to 57% of the mean size). Their spread doesn't show this error, and how it's shared among the steps is unknown.", "A random 162 steps were searched again on PET-MAD alone, about three times as hard and from another seed. In rev-vdW-DF2 its top was over 0.1 eV lower (about 14% of a typical barrier) in 24, and that much higher in 11. Only 10 of the lower ones were converged saddles that lead to the products, and those were at most 0.5 eV lower.", "As a test of the program alone, VASP made r²SCAN+rVV10 single points on the same structures for 1099 steps of smaller fragments without spin. Its barriers differed from our DFT code's by a mean 0.004 eV (0.6% of their mean size), and by at most 0.03."], "top_above_the_reactants_eV": {"rev-vdW-DF2": 1.27, "r²SCAN+rVV10": 1.45, "optB88-vdW": 1.25, "RPBE": 1.26, "range": "0.20 eV, 15% of their mean size (0.20 eV without RPBE)"}, "reaction_energy_eV": {"rev-vdW-DF2": 0.31, "r²SCAN+rVV10": 0.34, "optB88-vdW": 0.34, "RPBE": 0.26, "range": "0.08 eV, 26% of their mean size (0.03 eV without RPBE)", "signs": "agree"}, "rates": {"about": "By transition-state theory, at kT/h over the highest in free energy of the top and the two sides, with no tunnelling, diffusion or count of equivalent paths. Where two fragments meet, a constant is per site, and is to be multiplied by both coverages. The adsorbate's atoms vibrate harmonically on a rigid slab, with imaginary modes and those under 50 cm⁻¹ raised to that, which understates the entropy of what is loosely bound.", "°C": [200, 300, 400], "forward": {"rev-vdW-DF2_zero_point_change_to_the_top_eV": -0.01, "rev-vdW-DF2_prefactor_over_the_top_at_300_°C_per_s": "5.3e+12", "log10_rate_constant_per_s": {"rev-vdW-DF2": [-0.7, 1.7, 3.3], "r²SCAN+rVV10": [-2.7, 0.0, 1.9], "optB88-vdW": [-0.4, 1.9, 3.5], "RPBE": [-0.6, 1.8, 3.4], "range": [2.3, 1.9, 1.6], "range_without_RPBE": [2.3, 1.9, 1.6]}}, "backward": {"rev-vdW-DF2_zero_point_change_to_the_top_eV": -0.01, "rev-vdW-DF2_prefactor_over_the_top_at_300_°C_per_s": "3.3e+12", "log10_rate_constant_per_s": {"rev-vdW-DF2": [2.4, 4.2, 5.4], "r²SCAN+rVV10": [0.7, 2.8, 4.2], "optB88-vdW": [2.9, 4.6, 5.8], "RPBE": [2.0, 3.8, 5.1], "range": [2.2, 1.8, 1.6], "range_without_RPBE": [2.2, 1.8, 1.6]}}}, "in_rev-vdW-DF2": {"apart": {"Ru(PF3)2*": "Ru to 2 Ru and 2 Si", "Ru(PF3)*": "Ru to 2 Ru and 2 Si", "PF3*": "P to 1 Ru"}, "along_the_path": {"before": {"eV_against_the_top_on_the_structures_mesh": -0.99, "parting_Ru1–F5_Å": 2.56, "bonded": "Ru to 2 Ru and 2 Si; P to 1 Ru"}, "top": {"eV_against_the_top_on_the_structures_mesh": 0.0, "parting_Ru1–F5_Å": 3.44, "bonded": "Ru to 2 Ru and 2 Si; P to 1 Ru"}, "after": {"eV_against_the_top_on_the_structures_mesh": -0.23, "parting_Ru1–F5_Å": 3.75, "bonded": "Ru to 2 Ru and 1 Si; P to 1 Ru"}}, "at_the_top": {"bonds_to_the_slab_Å": {"Ru1–Si(s)": [2.2, 3.04], "Ru1–Ru(s)": [2.56, 2.75], "P3–Ru(s)": [2.21]}, "own_bonds_Å": {"F2–P3": 1.58, "P3–F4": 1.58, "P3–F5": 1.58, "Ru1–P7": 2.19, "F6–P7": 1.59, "P7–F8": 1.59, "P7–F9": 1.59}, "bader_charge_e": -0.57, "bader_charges_e": {"Ru1": -0.45, "F2": -0.8, "P3": 2.37, "F4": -0.8, "F5": -0.8, "F6": -0.8, "P7": 2.3, "F8": -0.8, "F9": -0.79}, "work_function_eV": {"clean": 5.14, "with_it": 5.54}, "d_band_centre_of_the_bonded_atoms_when_clean_eV": -1.33, "largest_move_of_a_slab_atom_Å": 0.3, "wavenumbers_cm-1": "53i 19 21 26 38 47 49 98 151 171 196 198 201 231 256 335 349 350 355 478 491 778 787 798 812 825 826", "structure_Å": "Ru1 0.00 0.00 1.69; F2 2.50 4.89 3.02; P3 1.37 4.08 2.27; F4 0.13 4.73 3.01; F5 1.44 2.76 3.14; F6 1.31 -2.46 3.43; P7 0.04 -1.52 3.27; F8 -1.05 -2.68 3.29; F9 -0.10 -1.10 4.80; Si(s) 2.13 1.45 0.08; Si(s) 0.68 -1.08 -0.10; Ru(s) -1.97 -0.75 -0.08; Ru(s) -0.38 1.73 -0.16; Ru(s) 1.44 3.96 0.06"}}, "run_times": ["a search for a fragment's poses with the learned potential PET-MAD (73 atoms): 627 s on 16 vCPUs (AMD EPYC).", "a search for a step's saddles with the learned potential PET-MAD (73 atoms): 2,499 s on 16 vCPUs (Intel Xeon).", "rev-vdW-DF2 search for a saddle and its ends in our DFT code, with the learned potential PET-MAD choosing the steps, 3 runs (73 atoms): 377 to 2,207 s each on 16 vCPUs (AMD EPYC, Intel Xeon).", "rev-vdW-DF2 relaxation of a slab in our DFT code (64 atoms): 22 s on 16 vCPUs (AMD EPYC).", "rev-vdW-DF2 single point on a slab in our DFT code, with a search for lower electronic states, 3 runs (64 to 73 atoms): 13 to 304 s each on 16 vCPUs (AMD EPYC, Intel Xeon).", "r²SCAN+rVV10 single point on a slab in our DFT code, with a search for lower electronic states, 2 runs (64 to 73 atoms): 79 to 107 s each on 16 vCPUs (AMD EPYC, Intel Xeon).", "optB88-vdW single point on a slab in our DFT code, with a search for lower electronic states, 2 runs (64 to 73 atoms): 22 to 35 s each on 16 vCPUs (AMD EPYC).", "RPBE single point on a slab in our DFT code, with a search for lower electronic states, 2 runs (64 to 73 atoms): 19 to 51 s each on 16 vCPUs (AMD EPYC, Intel Xeon).", "searches for saddles and their ends with a learned potential, and not DFT (73 atoms): 9 s on one shared H100.", "rev-vdW-DF2 force constants of an adsorbate by finite differences in our DFT code, 2 runs (73 atoms): 199 to 313 s each on 16 vCPUs (AMD EPYC, Intel Xeon)."]}